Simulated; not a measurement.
{"material": "Sr₀.₅Pb₀.₅ZrO₃/SrSnO₃ on SrSnO₃(001)", "family": "junctions of perovskite oxides", "design": {"substrate": "SrSnO3", "face": "001", "first": "Sr0.5Pb0.5ZrO3", "second": "SrSnO3"}, "junction": "Sr₀.₅Pb₀.₅ZrO₃/SrSnO₃ on SrSnO₃(001)", "structure": "perovskite", "substrate": "SrSnO₃", "face": "(001)", "method": {"program": "dft", "version": "0.2.0 for most permittivities and relaxations of superlattices", "settings": "PAW at 520 eV. Each layer is relaxed in r²SCAN as a strained bulk crystal. Its band edges are those of a dielectric-dependent hybrid, which is PBE0 with its share of exact exchange set once to the inverse of the layer's electronic permittivity in r²SCAN. r²SCAN adds the shifts from a finer k-mesh and from spin–orbit coupling. The potentials at the atoms of an r²SCAN superlattice line up the two layers, whose middles are held while the interfaces relax, and the barriers are the mean of its two interfaces'."}, "check_against_measurements": {"summary": "The barrier for holes was compared with five measured junctions (Schafranek et al., 2011; Treske et al., 2015; Baniecki et al., 2017; Kim et al., 2019; Hoffmann et al., 2026), which are too few for a verdict. Two of the five are photoemission values that their authors think 0.3 and 0.4 eV too small, and two more junctions were left out since laboratories disagree. Its mean error was 0.58 eV in a value, more than the measured values' mean size of 0.34 eV, and 0.43 eV in a change between two junctions, which beats predicting no change (0.73 eV) only through one of the five. Two barriers calculated as 1.1 eV were measured as 0.16 and 0.30 eV, and one calculated as −0.54 eV as 0.15 eV. HSE06, which hadn't been chosen beforehand, did better on the same five, with 0.37 eV in a value and 0.16 eV in a change. The barrier for electrons did worse than predicting no change, with a mean error of 1.2 eV on six junctions, whose values were derived from valence offsets and gaps, or from tunnelling fits that their authors call underestimates (Kim et al., 2017 and 2019; Cho et al., 2021). Alloys and the gaps are unchecked.", "properties": {"barrier for holes": {"bar": "missed, with too few cases, an error in a change of 0.43 eV, against a bar of 0.35 and 0.73 for predicting no change, and an error in a value of 0.58 eV, against a bar of 0.17", "least_change_taken_as_resolved": "0.75 eV"}}, "failed": {"barrier for electrons": "an error in a change of 0.83 eV, against a bar of 0.13 and 0.27 for predicting no change"}}, "warnings": "An alloy is one small ordered cell, the interfaces are undoped, and the atoms don't vibrate. Whether a layer could be grown, or would relax its strain, separate or take another structure, is untested. Each bulk layer keeps a centre of inversion, so a ferroelectric is calculated unpolarised. The superlattice's free planes can polarise. In five junctions with a titanate, barring their moves in the plane changed the r²SCAN line-up by up to 0.05 eV. Relaxed in the DFT code's r²SCAN, eleven alloys' lattice constants lay from 0.1% below to 0.8% above the interpolated ones, so an alloy's strains can be out by that much. Two B cations in equal amounts are in rock-salt order, whose gap may be far from a random alloy's. The layers share an AO plane at one interface and a BO₂ plane at the other, and the barriers are the mean of the two. Those planes leave no charge even where the cations' valences differ, so any electron gas is left out.", "definitions": "The barrier for electrons is the second layer's conduction edge less the first's, and that for holes is the first's valence edge less the second's. Of the four methods, the last is the result, and the only one that the check against measurements speaks of. The substrate only sets the lattice in the plane. Strain is positive under tension, against a lattice that in an alloy is interpolated linearly between calculated ones.", "barriers_from_the_first_layer_into_the_second_eV": {"r²SCAN": {"electrons": -1.479, "holes": 0.849}, "HSE06": {"electrons": -1.674, "holes": 1.22}, "dielectric-dependent hybrid": {"electrons": -1.529, "holes": 1.495}, "that hybrid with spin–orbit coupling": {"electrons": -1.376, "holes": 1.504}}, "calculated_alignment": "staggered (type II)", "layers": [{"material": "Sr₀.₅Pb₀.₅ZrO₃", "is_an_ordered_model_of_an_alloy": true, "strains_along_the_cell_vectors_in_the_plane_percent": [-1.82, -1.82], "principal_strains_in_the_plane_percent": [-1.82, -1.82], "strain_along_the_growth_percent": 1.58, "mean_bonds_A": {"Zr–O": 2.093}, "mean_B_O_B_angles_degrees": {"in the plane": 154.0, "across the plane": 160.2}, "electronic_permittivity_r2scan": 5.05, "share_of_exact_exchange": 0.198, "orbitals_of_the_edges_r2scan": {"valence": {"O 2p": 0.751, "Pb 6s": 0.24}, "conduction": {"O 2p": 0.015, "Zr 4d": 0.943, "Pb 6p": 0.036}}, "gap_eV": {"r²SCAN": 3.26, "HSE06": 3.996, "dielectric-dependent hybrid": 4.31, "that hybrid with spin–orbit coupling": 4.153}, "structure_before_relaxing_A": {"symbols": ["O", "O", "O", "O", "O", "O", "O", "O", "O", "O", "O", "O", "Zr", "Zr", "Zr", "Zr", "Sr", "Pb", "Sr", "Pb"], "cell": [[5.723, 0.0, 0.0], [0.0, 5.723, 0.0], [0.0, 0.0, 8.334268]], "positions": [[1.287675, 1.573825, -0.208368], [4.149175, 1.287675, 0.208368], [1.573825, 4.435325, -0.208368], [4.435325, 4.149175, 0.208368], [0.286134, 0.0, 2.083567], [2.575366, 2.8615, 2.083567], [1.287675, 1.573825, 4.375502], [4.149175, 1.287675, 3.958766], [1.573825, 4.435325, 4.375502], [4.435325, 4.149175, 3.958766], [-0.286134, 0.0, 6.250701], [3.147634, 2.8615, 6.250701], [0.0, 0.0, 0.0], [2.8615, 2.8615, 0.0], [0.0, 0.0, 4.167134], [2.8615, 2.8615, 4.167134], [2.8615, 0.0, 2.083567], [0.0, 2.8615, 2.083567], [2.8615, 0.0, 6.250701], [0.0, 2.8615, 6.250701]]}, "structure_after_relaxing_A": {"symbols": ["O", "O", "O", "O", "O", "O", "O", "O", "O", "O", "O", "O", "Zr", "Zr", "Zr", "Zr", "Sr", "Pb", "Sr", "Pb"], "cell": [[5.723, 0.0, 0.0], [0.0, 5.723, 0.0], [0.0, 0.0, 8.373061]], "positions": [[1.187693, 1.675304, 8.048635], [4.002196, 1.143572, 0.217489], [1.720804, 4.579428, 8.155573], [4.535307, 4.047696, 0.324426], [0.353538, 0.092427, 2.093265], [2.496626, 2.901424, 2.093265], [1.187693, 1.675304, 4.510957], [4.002196, 1.143572, 3.969042], [1.720804, 4.579428, 4.404019], [4.535307, 4.047696, 3.862104], [5.369462, -0.092427, 6.279796], [3.226374, 2.821576, 6.279796], [-0.0, -0.0, 0.0], [2.8615, 2.8615, 0.0], [-0.0, -0.0, 4.186531], [2.8615, 2.8615, 4.186531], [2.889859, -0.149753, 2.093265], [0.005971, 2.754741, 2.093265], [2.833141, 0.149753, 6.279796], [-0.005971, 2.968259, 6.279796]]}}, {"material": "SrSnO₃", "is_an_ordered_model_of_an_alloy": false, "strains_along_the_cell_vectors_in_the_plane_percent": [0.0, 0.0], "principal_strains_in_the_plane_percent": [0.0, 0.0], "strain_along_the_growth_percent": -0.06, "mean_bonds_A": {"Sn–O": 2.06}, "mean_B_O_B_angles_degrees": {"in the plane": 158.3, "across the plane": 158.1}, "electronic_permittivity_r2scan": 3.98, "share_of_exact_exchange": 0.251, "orbitals_of_the_edges_r2scan": {"valence": {"O 2p": 0.992, "Sr 4p": 0.006}, "conduction": {"O 2s": 0.236, "O 2p": 0.208, "Sn 5s": 0.456, "Sr 4s": 0.007, "Sr 5s": 0.092}}, "gap_eV": {"r²SCAN": 2.631, "HSE06": 3.542, "dielectric-dependent hybrid": 4.276, "that hybrid with spin–orbit coupling": 4.281}, "structure_before_relaxing_A": {"symbols": ["O", "O", "O", "O", "O", "O", "O", "O", "O", "O", "O", "O", "Sn", "Sn", "Sn", "Sn", "Sr", "Sr", "Sr", "Sr"], "cell": [[5.723, 0.0, 0.0], [0.0, 5.723, 0.0], [0.0, 0.0, 8.094]], "positions": [[1.287675, 1.573825, -0.202339], [4.149175, 1.287675, 0.202339], [1.573825, 4.435325, -0.202339], [4.435325, 4.149175, 0.202339], [0.286166, 0.0, 2.0235], [2.575334, 2.8615, 2.0235], [1.287675, 1.573825, 4.249339], [4.149175, 1.287675, 3.844661], [1.573825, 4.435325, 4.249339], [4.435325, 4.149175, 3.844661], [-0.286166, 0.0, 6.0705], [3.147666, 2.8615, 6.0705], [0.0, 0.0, 0.0], [2.8615, 2.8615, 0.0], [0.0, 0.0, 4.047], [2.8615, 2.8615, 4.047], [2.8615, 0.0, 2.0235], [0.0, 2.8615, 2.0235], [2.8615, 0.0, 6.0705], [0.0, 2.8615, 6.0705]]}, "structure_after_relaxing_A": {"symbols": ["O", "O", "O", "O", "O", "O", "O", "O", "O", "O", "O", "O", "Sn", "Sn", "Sn", "Sn", "Sr", "Sr", "Sr", "Sr"], "cell": [[5.723, 0.0, 0.0], [0.0, 5.723, 0.0], [0.0, 0.0, 8.089537]], "positions": [[1.243903, 1.615774, 7.803698], [4.105403, 1.245726, 0.285839], [1.617597, 4.477274, 7.803698], [4.479097, 4.107226, 0.285839], [0.38416, 0.076092, 2.022384], [2.47734, 2.937592, 2.022384], [1.243903, 1.615774, 4.330608], [4.105403, 1.245726, 3.758929], [1.617597, 4.477274, 4.330608], [4.479097, 4.107226, 3.758929], [5.33884, -0.076092, 6.067153], [3.24566, 2.785408, 6.067153], [0.0, 0.0, -0.0], [2.8615, 2.8615, -0.0], [-0.0, 0.0, 4.044769], [2.8615, 2.8615, 4.044769], [2.892675, -0.151391, 2.022384], [-0.031175, 2.710109, 2.022384], [2.830325, 0.151391, 6.067153], [0.031175, 3.012891, 6.067153]]}}], "superlattice": {"thicknesses_A": {"Sr₀.₅Pb₀.₅ZrO₃": 23.0, "SrSnO₃": 26.3}, "atoms_held": [1, 3, 6, 8, 11, 14, 17, 20, 23, 26, 29, 31, 34, 36, 39, 42, 45, 48, 51, 53, 56, 59, 63, 66, 70, 73, 76, 79, 82, 85, 89, 92, 95, 98, 102, 105, 108, 111, 115, 118], "structure_before_relaxing_A": {"symbols": ["O", "O", "O", "O", "O", "O", "O", "O", "O", "O", "O", "O", "O", "O", "O", "O", "O", "O", "O", "O", "O", "O", "O", "O", "O", "O", "O", "O", "O", "O", "O", "O", "O", "Zr", "Zr", "Zr", "Zr", "Zr", "Zr", "Zr", "Zr", "Zr", "Zr", "Zr", "Sr", "Sr", "Sr", "Pb", "Pb", "Pb", "Sr", "Sr", "Pb", "Pb", "Pb", "O", "O", "O", "O", "O", "O", "O", "O", "O", "O", "O", "O", "O", "O", "O", "O", "O", "O", "O", "O", "O", "O", "O", "O", "O", "O", "O", "O", "O", "O", "O", "O", "O", "O", "O", "O", "O", "O", "O", "Sn", "Sn", "Sn", "Sn", "Sn", "Sn", "Sn", "Sn", "Sn", "Sn", "Sn", "Sn", "Sn", "Sr", "Sr", "Sr", "Sr", "Sr", "Sr", "Sr", "Sr", "Sr", "Sr", "Sr", "Sr", "Sr"], "cell": [[5.723, 0.0, 0.0], [0.0, 5.723, 0.0], [0.0, 0.0, 49.316913]], "positions": [[1.187693, 1.675304, 48.992487], [1.187693, 1.675304, 8.048635], [1.187693, 1.675304, 16.421696], [4.002196, 1.143572, 8.59055], [4.002196, 1.143572, 16.963611], [1.720804, 4.579428, 49.099425], [1.720804, 4.579428, 8.155573], [1.720804, 4.579428, 16.528634], [4.535307, 4.047696, 8.697487], [4.535307, 4.047696, 17.070548], [0.353538, 0.092427, 2.093265], [0.353538, 0.092427, 10.466326], [0.353538, 0.092427, 18.839387], [2.496626, 2.901424, 2.093265], [2.496626, 2.901424, 10.466326], [2.496626, 2.901424, 18.839387], [1.187693, 1.675304, 4.510957], [1.187693, 1.675304, 12.884018], [1.187693, 1.675304, 21.257079], [4.002196, 1.143572, 3.969042], [4.002196, 1.143572, 12.342103], [4.002196, 1.143572, 20.715164], [1.720804, 4.579428, 4.404019], [1.720804, 4.579428, 12.77708], [1.720804, 4.579428, 21.150141], [4.535307, 4.047696, 3.862104], [4.535307, 4.047696, 12.235165], [4.535307, 4.047696, 20.608226], [5.369462, 5.630573, 6.279796], [5.369462, 5.630573, 14.652857], [3.226374, 2.821576, 6.279796], [3.226374, 2.821576, 14.652857], [3.226374, 2.821576, 23.025918], [0.0, -0.0, -0.0], [0.0, -0.0, 8.373061], [0.0, -0.0, 16.746122], [2.8615, 2.8615, 8.373061], [2.8615, 2.8615, 16.746122], [0.0, -0.0, 4.186531], [0.0, -0.0, 12.559592], [0.0, -0.0, 20.932653], [2.8615, 2.8615, 4.186531], [2.8615, 2.8615, 12.559592], [2.8615, 2.8615, 20.932653], [2.889859, 5.573247, 2.093265], [2.889859, 5.573247, 10.466326], [2.889859, 5.573247, 18.839387], [0.005971, 2.754741, 2.093265], [0.005971, 2.754741, 10.466326], [0.005971, 2.754741, 18.839387], [2.833141, 0.149753, 6.279796], [2.833141, 0.149753, 14.652857], [5.717029, 2.968259, 6.279796], [5.717029, 2.968259, 14.652857], [5.717029, 2.968259, 23.025918], [1.243903, 1.615774, 24.762463], [1.243903, 1.615774, 32.852], [1.243903, 1.615774, 40.941537], [4.105403, 1.245726, 25.334141], [4.105403, 1.245726, 33.423678], [4.105403, 1.245726, 41.513215], [4.105403, 1.245726, 0.285839], [1.617597, 4.477274, 24.762463], [1.617597, 4.477274, 32.852], [1.617597, 4.477274, 40.941537], [4.479097, 4.107226, 25.334141], [4.479097, 4.107226, 33.423678], [4.479097, 4.107226, 41.513215], [4.479097, 4.107226, 0.285839], [0.38416, 0.076092, 27.070686], [0.38416, 0.076092, 35.160223], [0.38416, 0.076092, 43.24976], [2.47734, 2.937592, 27.070686], [2.47734, 2.937592, 35.160223], [2.47734, 2.937592, 43.24976], [1.243903, 1.615774, 29.37891], [1.243903, 1.615774, 37.468447], [1.243903, 1.615774, 45.557984], [4.105403, 1.245726, 28.807231], [4.105403, 1.245726, 36.896768], [4.105403, 1.245726, 44.986305], [1.617597, 4.477274, 29.37891], [1.617597, 4.477274, 37.468447], [1.617597, 4.477274, 45.557984], [4.479097, 4.107226, 28.807231], [4.479097, 4.107226, 36.896768], [4.479097, 4.107226, 44.986305], [5.33884, 5.646908, 23.025918], [5.33884, 5.646908, 31.115455], [5.33884, 5.646908, 39.204992], [5.33884, 5.646908, 47.294529], [3.24566, 2.785408, 31.115455], [3.24566, 2.785408, 39.204992], [3.24566, 2.785408, 47.294529], [0.0, -0.0, 25.048302], [0.0, -0.0, 33.137839], [0.0, -0.0, 41.227376], [2.8615, 2.8615, 25.048302], [2.8615, 2.8615, 33.137839], [2.8615, 2.8615, 41.227376], [2.8615, 2.8615, -0.0], [0.0, -0.0, 29.093071], [0.0, -0.0, 37.182608], [0.0, -0.0, 45.272145], [2.8615, 2.8615, 29.093071], [2.8615, 2.8615, 37.182608], [2.8615, 2.8615, 45.272145], [2.892675, 5.571609, 27.070686], [2.892675, 5.571609, 35.160223], [2.892675, 5.571609, 43.24976], [5.691825, 2.710109, 27.070686], [5.691825, 2.710109, 35.160223], [5.691825, 2.710109, 43.24976], [2.830325, 0.151391, 23.025918], [2.830325, 0.151391, 31.115455], [2.830325, 0.151391, 39.204992], [2.830325, 0.151391, 47.294529], [0.031175, 3.012891, 31.115455], [0.031175, 3.012891, 39.204992], [0.031175, 3.012891, 47.294529]]}, "structure_after_relaxing_A": {"symbols": ["O", "O", "O", "O", "O", "O", "O", "O", "O", "O", "O", "O", "O", "O", "O", "O", "O", "O", "O", "O", "O", "O", "O", "O", "O", "O", "O", "O", "O", "O", "O", "O", "O", "Zr", "Zr", "Zr", "Zr", "Zr", "Zr", "Zr", "Zr", "Zr", "Zr", "Zr", "Sr", "Sr", "Sr", "Pb", "Pb", "Pb", "Sr", "Sr", "Pb", "Pb", "Pb", "O", "O", "O", "O", "O", "O", "O", "O", "O", "O", "O", "O", "O", "O", "O", "O", "O", "O", "O", "O", "O", "O", "O", "O", "O", "O", "O", "O", "O", "O", "O", "O", "O", "O", "O", "O", "O", "O", "O", "Sn", "Sn", "Sn", "Sn", "Sn", "Sn", "Sn", "Sn", "Sn", "Sn", "Sn", "Sn", "Sn", "Sr", "Sr", "Sr", "Sr", "Sr", "Sr", "Sr", "Sr", "Sr", "Sr", "Sr", "Sr", "Sr"], "cell": [[5.723, 0.0, 0.0], [0.0, 5.723, 0.0], [0.0, 0.0, 49.316913]], "positions": [[1.247632, 1.638236, 49.035086], [1.187693, 1.675304, 8.048635], [1.187285, 1.67632, 16.423057], [4.002196, 1.143572, 8.59055], [4.001237, 1.14444, 16.961186], [1.640744, 4.48726, 49.089719], [1.720804, 4.579428, 8.155573], [1.720097, 4.580751, 16.528126], [4.535307, 4.047696, 8.697487], [4.534078, 4.04998, 17.065991], [0.352793, 0.05852, 2.106918], [0.353538, 0.092427, 10.466326], [0.350597, 0.093942, 18.839273], [2.499464, 2.922062, 2.088056], [2.496626, 2.901424, 10.466326], [2.498367, 2.904557, 18.838911], [1.183985, 1.682333, 4.502842], [1.187693, 1.675304, 12.884018], [1.178354, 1.688006, 21.222492], [3.998716, 1.143756, 3.962383], [4.002196, 1.143572, 12.342103], [4.000984, 1.146628, 20.709598], [1.722135, 4.583189, 4.409334], [1.720804, 4.579428, 12.77708], [1.722366, 4.586115, 21.142455], [4.539183, 4.046944, 3.873638], [4.535307, 4.047696, 12.235165], [4.529977, 4.056151, 20.608047], [5.368435, 5.639118, 6.282027], [5.369462, 5.630573, 14.652857], [3.223504, 2.81889, 6.274621], [3.226374, 2.821576, 14.652857], [3.197923, 2.807174, 23.018866], [0.005208, 0.022724, 0.035586], [0.0, 0.0, 8.373061], [-0.001378, 0.000746, 16.744277], [2.8615, 2.8615, 8.373061], [2.862104, 2.86402, 16.745065], [-0.000799, 0.004873, 4.193296], [0.0, 0.0, 12.559592], [0.001957, -0.002048, 20.925502], [2.859729, 2.86303, 4.180788], [2.8615, 2.8615, 12.559592], [2.864992, 2.864421, 20.926789], [2.887833, 5.574632, 2.091781], [2.889859, 5.573247, 10.466326], [2.889143, 5.577674, 18.836663], [-0.011707, 2.793097, 2.077386], [0.005971, 2.754741, 10.466326], [0.009792, 2.75207, 18.844686], [2.83346, 0.149823, 6.281719], [2.833141, 0.149753, 14.652857], [5.716965, 2.96593, 6.276405], [5.717029, 2.968259, 14.652857], [5.757466, 2.925706, 23.042018], [1.247374, 1.612148, 24.764143], [1.243903, 1.615774, 32.852], [1.243905, 1.615969, 40.940059], [4.102925, 1.242656, 25.32888], [4.105403, 1.245726, 33.423678], [4.105644, 1.244516, 41.513384], [4.043731, 1.216223, 0.266254], [1.642811, 4.499045, 24.793074], [1.617597, 4.477274, 32.852], [1.618613, 4.477406, 40.94141], [4.46873, 4.116163, 25.37537], [4.479097, 4.107226, 33.423678], [4.480774, 4.10629, 41.512695], [4.469268, 4.090518, 0.305491], [0.382494, 0.08523, 27.070471], [0.38416, 0.076092, 35.160223], [0.387054, 0.078013, 43.248617], [2.474472, 2.920528, 27.073594], [2.47734, 2.937592, 35.160223], [2.477698, 2.936601, 43.250797], [1.244722, 1.613019, 29.384339], [1.243903, 1.615774, 37.468447], [1.249613, 1.613522, 45.561942], [4.107064, 1.245492, 28.813103], [4.105403, 1.245726, 36.896768], [4.10602, 1.244764, 44.98999], [1.617453, 4.475554, 29.376003], [1.617597, 4.477274, 37.468447], [1.620539, 4.475809, 45.559747], [4.478227, 4.106086, 28.808455], [4.479097, 4.107226, 36.896768], [4.482887, 4.103379, 44.979937], [5.376752, 5.687667, 23.017143], [5.338973, 5.644117, 31.116037], [5.33884, 5.646908, 39.204992], [5.370062, 5.646547, 47.287396], [3.245591, 2.786491, 31.116506], [3.24566, 2.785408, 39.204992], [3.251452, 2.80271, 47.300503], [-0.006854, -0.015984, 25.046649], [0.0, 0.0, 33.137839], [0.000821, -0.000314, 41.22662], [2.870563, 2.865766, 25.053489], [2.8615, 2.8615, 33.137839], [2.861913, 2.861047, 41.22861], [2.855337, 2.861841, 0.028137], [-5.3e-05, -0.001727, 29.093899], [0.0, 0.0, 37.182608], [0.001124, -0.001859, 45.268143], [2.86138, 2.859529, 29.095199], [2.8615, 2.8615, 37.182608], [2.866009, 2.861495, 45.276195], [2.890388, 5.574076, 27.077459], [2.892675, 5.571609, 35.160223], [2.89463, 5.570281, 43.250908], [5.692313, 2.703263, 27.080911], [5.691825, 2.710109, 35.160223], [5.693844, 2.708607, 43.24708], [2.834623, 0.146021, 23.018442], [2.830347, 0.150254, 31.116587], [2.830325, 0.151391, 39.204992], [2.841156, 0.149989, 47.292853], [0.03049, 3.012049, 31.117774], [0.031175, 3.012891, 39.204992], [0.036181, 3.015168, 47.279457]]}}, "run_times": ["r²SCAN relaxation of a strained layer in the DFT code, 4 runs (20 atoms): 24 to 76 s each on 16 vCPUs (AMD EPYC, Intel Xeon).", "r²SCAN bands and permittivity of a strained layer in the DFT code, 2 runs (20 atoms): 63 to 75 s each on 16 vCPUs (AMD EPYC).", "r²SCAN, HSE06, dielectric-dependent hybrid and spin–orbit levels of a strained layer in the DFT code, 2 runs (20 atoms): 184 to 257 s each on 16 vCPUs (Intel Xeon).", "r²SCAN relaxation of the superlattice (120 atoms): 149 s on 16 vCPUs (AMD EPYC)."]}